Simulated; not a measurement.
{"formula": "Cd4Al6O12Te", "space_group": "I-43m", "property": "surface energy and band edges", "of": {"face": "(2 1 1)", "terminations": ["half a plane of O, with O at 0.43 Å beneath it as cut", "half a plane of O, with 2 Al at 0.68 Å beneath it as cut"]}, "method": {"name": "r²SCAN on a slab", "program": "dft"}, "notes": ["The cut leaves half of one plane on each side, and a face that ends in a whole plane can have very different values.", "The cut breaks 4.1 Al–O (1.76 Å), 4.1 Cd–O (2.21 Å) and 1.0 Cd–Te (2.80 Å) bonds per nm², for the two new faces together.", "The slab's two sides differ, so its energy and stress are their means, and any pair of numbers is in the order of the terminations.", "The slab is bare and stoichiometric. A learned potential (PET-OMat) chose its cut.", "The values leave out spin–orbit coupling.", "The remaining notes are on the crystal's structure and ground state.", "The gap in r²SCAN is typically 20 to 30% too narrow, by our tests.", "With spin–orbit coupling a gap in r²SCAN is usually too narrow, so it needn't be nearer the real one than the gap without."], "caution": "Some of these results are doubtful; see the notes after them.", "structure": {"cell": {"a": 8.977}, "sites": [["Cd", "8c", 0.1799, 0.1799, 0.1799], ["Al", "12d", 0.25, 0.5, 0], ["O", "24g", 0.1436, 0.1436, 0.4207], ["Te", "2a", 0, 0, 0]], "relaxed_in": "r²SCAN", "starting_structure": "a calculated one from the Materials Project", "slab": {"atoms": 115, "thickness_A": 18.3, "surface_cell": {"a": 7.77, "b": 12.7, "gamma": 90.0}}}, "values": {"mean_surface_energy_J_per_m2": null, "ionisation_energy_eV": null, "electron_affinity_eV": null}, "ground_state": {"method": "r²SCAN", "program": "dft", "energy_above_hull_meV_per_atom": 0, "magnetic_order": "none"}, "notes_on_the_results": {"notes": ["As cut, the slab has an electric field inside, from a polar cut or from charge that passes between its sides, and it wasn't relaxed. Another termination of this face needn't have one. Such a field tilts a slab's levels, and makes its energy depend on its thickness. So its figures are unreliable, and none is given as a value."], "on_the_method": {"known_error": "None applies, since it gives no value."}}, "run_times": {"this_property": ["The learned potential PET-OMat, first guess at the structure, which DFT may not use (23 atoms): 11 s on 4 vCPUs (AMD EPYC).", "The learned potential PET-OMat, screening and relaxations of candidate slabs, 6 runs: from 81 s (at most 128 atoms, 1 face) to 8.8 min (at most 200 atoms, 1 face) on 16 vCPUs (AMD EPYC), summing to 24 min.", "r²SCAN single point, 19 runs: from 16 s (23 atoms, 66 k-points) to 9.3 min (184 atoms, 21 k-points, cell with vacuum) on 16 vCPUs (AMD EPYC), summing to 49 min.", "r²SCAN single point, 2 runs (23 atoms): 15 s (40 k-points) and 18 s (36 k-points) on 4 vCPUs (AMD EPYC).", "r²SCAN single point, 3 runs (23 atoms): from 13 s (54 k-points) to 2.5 min (539 k-points) on 4 vCPUs (Intel Xeon), summing to 3.4 min.", "r²SCAN single point, 4 runs: from 23 s (69 atoms, 9 k-points, cell with vacuum) to 5.7 min (115 atoms, 21 k-points, cell with vacuum) on 16 vCPUs (AMD EPYC), summing to 11 min.", "r²SCAN relaxation in a fixed cell, 2 runs (115 atoms, cell with vacuum): 90 s (3 k-points, 7 steps) and 6.4 min (10 k-points, 5 steps) on 16 vCPUs (AMD EPYC).", "r²SCAN relaxation in a fixed cell (69 atoms, 4 k-points, cell with vacuum, 14 steps): 2.5 min on 4 vCPUs (AMD EPYC 9R45).", "r²SCAN relaxation in a fixed cell, 2 runs (cell with vacuum): 50 s (115 atoms, 4 k-points, 7 steps) and 17 min (184 atoms, 10 k-points, 9 steps) on 16 vCPUs (AMD EPYC).", "HSE06 single point with band energies (23 atoms, 3×3×3 k-mesh, bands at 1 k-point): 53 s on 16 vCPUs (Intel Xeon).", "r²SCAN single point with band energies (23 atoms, 3×3×3 k-mesh, bands at 1 k-point): 11 s on 4 vCPUs (AMD EPYC).", "r²SCAN single point with band energies (115 atoms, 9 k-points, bands at 16 k-points, cell with vacuum): 1.8 min on 16 vCPUs (AMD EPYC).", "HSE06 single point, 2 runs (cell with vacuum): 1.9 min (69 atoms, 4 k-points) and 16 min (115 atoms, 6 k-points) on 16 vCPUs (AMD EPYC).", "Together these used 35 vCPU-hours.", "These runs were for 7 cuts of its faces together."]}}